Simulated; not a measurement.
{"formula": "Pt3Zn2", "space_group": "P4/mmm", "property": "plasma frequency and Fermi velocity", "method": {"name": "r²SCAN", "program": "The DFT code and BoltzTraP2 26.3.1", "known_error": "In our tests on 28 metals, its plasma frequencies missed the measured ones by 13% in the median and were mostly too high, most of all in the magnets Fe and FeSn, at 1.7 and 2.6 times the measured."}, "notes": ["BoltzTraP2 interpolated the bands from 900 irreducible k-points. The sums over the Fermi surface are at 300 K, without spin–orbit coupling. The plasma frequency is Drude's, unscreened. All electrons are taken to have one mean free path λ, which isn't calculated. Correlations that make electrons heavier are left out."], "values": {"plasma_frequency_eV": 6.53, "rms_fermi_velocity_1e5_m_per_s": 7.89, "resistivity_times_mean_free_path_1e-16_ohm_m2": 9.69, "lowest_plasma_frequency_eV": 5.63, "highest_plasma_frequency_eV": 6.93, "resistivity_times_mean_free_path_along_best_axis_1e-16_ohm_m2": 8.36, "resistivity_times_mean_free_path_along_worst_axis_1e-16_ohm_m2": 14.2}, "structure": {"cell": {"a": 2.821, "c": 18.074}, "sites": [["Pt", "1a", 0, 0, 0], ["Pt", "1d", 0.5, 0.5, 0.5], ["Pt", "2g", 0, 0, 0.1952], ["Pt", "2g", 0, 0, 0.3892], ["Zn", "2h", 0.5, 0.5, 0.0979], ["Zn", "2h", 0.5, 0.5, 0.294]], "relaxed_in": "r²SCAN", "starting_structure": "a calculated one from the Alexandria database"}, "ground_state": {"method": "r²SCAN", "program": "dft", "energy_above_hull_meV_per_atom": 22, "magnetic_order": "none"}, "notes_on_the_results": {"notes": ["The plasma frequency is 6.93 eV in the ab plane and 5.63 along c, with a root mean square of 6.53. On their own k-mesh, these sums have 0.38 states per eV and atom at the Fermi level.", "The resistivity times λ is 8.36 × 10⁻¹⁶ Ω m² in the ab plane and 14.2 along c, with a harmonic mean of 9.69."]}, "run_times": {"this_property": ["r²SCAN single point with band energies (10 atoms, 392 k-points, bands at 70 k-points): 18 s on 4 vCPUs (AMD EPYC).", "r²SCAN single point with band energies, 6 runs (10 atoms, 392 k-points): from 9 s (bands at 320 k-points) to 30 s (bands at 900 k-points) on 16 vCPUs (AMD EPYC), summing to 98 s.", "BoltzTraP2, band interpolation and Boltzmann transport, 4 runs (10 atoms, 15 bands): from 19 s (165 irreducible k-points) to 35 s (387 irreducible k-points) on 4 vCPUs (Intel Xeon), summing to 1.8 min.", "Together these used 35 vCPU-minutes."]}}